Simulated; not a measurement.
{"formula": "K2AlF5·H2O", "space_group": "Cmcm", "property": "point defect", "of": {"defect": "F on O's site"}, "method": {"name": "r²SCAN supercell at one k-point, searched from several starting structures in PBEsol, relaxed in VASP, given its energies by single points in our DFT code, corrected for its size, and set against HSE06's band edges", "program": "VASP 6.6.1 for the supercells' structures, with our DFT code for their energies, our DFT code for the band edges and the permittivity, and pydefect 0.10.1 for the correction", "known_error": "This sort of defect wasn't checked systematically, but donors' levels deeper than 0.1 eV were 0.4 eV from measured ones on average, and anion vacancies' 0.6 eV; formation energies were 0.5 eV off for Schottky and Frenkel pairs, nearly all in halides, and a like calculation of neutral oxygen vacancies was 0.8 eV off. All those tests but the oxygen vacancies' had VASP's energies for the supercells, and not our DFT code's. The cells weren't relaxed again in our DFT code, which would usually change the energies only slightly."}, "notes": ["Charges from +1 to −1 were calculated, in a supercell of 88 atoms whose images lie 11.0 Å apart. There, at one mean-value k-point, away from Γ, VASP relaxed eleven defect structures with PBEsol, and then, with r²SCAN, the best at each charge that the defect held. A relaxation stops, often at its first step in the second functional, once it is predicted to gain under 4 meV more in the first or 8 meV in the second, and that gain is counted. One that runs out of steps may have up to 50 meV left. The size correction (after Kumagai and Oba) uses a static permittivity of 5.5 to 6.1 by axis.", "The remaining notes are on the crystal's structure and ground state.", "The gap in r²SCAN is typically 20 to 30% too narrow, by our tests."], "caution": "Some of these results are doubtful; see the notes after them.", "values": {"host_band_gap_eV": 8.35, "stable_charges": [1, -1], "transition_levels": [{"charges": "+1/-1", "above_valence_band_eV": 4.81, "below_conduction_band_eV": 3.54}], "formation_energy_with_fermi_level_at_valence_band_top_eV": {"+1": -2.52, "-1": 7.1}, "formation_energy_with_fermi_level_in_mid_gap_eV": 1.66, "growth_for_these_energies": {"favours_the_defect": "most", "chemical_potentials_from_elements_at_0_K_eV": {"F": -2.83, "O": -1.73}, "in_equilibrium_with": ["H₂ gas at 1000 K and 1 bar", "solid K₂AlF₅ (structure by analogy)", "solid KHF₂ from the Materials Project", "solid (H₃O)₂KAlF₆ from the Materials Project"]}, "opposite_growth": {"chemical_potentials_from_elements_at_0_K_eV": {"F": -3.06, "O": -1.1}, "in_equilibrium_with": ["O₂ gas at 1000 K and 1 bar", "solid H₂O from the Materials Project", "solid K₃AlF₆ from the Materials Project", "solid Al(OH)₃ from the Materials Project"], "adds_to_formation_energy_eV": 0.86}}, "structure": {"cell": {"a": 9.045, "b": 7.992, "c": 7.489}, "sites": [["K", "8g", 0.2161, 0.2809, 0.25], ["Al", "4a", 0, 0, 0], ["O", "4c", 0, 0.5315, 0.25], ["H", "8f", 0, 0.3938, 0.6474], ["F", "4c", 0, 0.0016, 0.25], ["F", "8e", 0.1967, 0, 0], ["F", "8f", 0, 0.2238, 0.5]], "relaxed_in": "r²SCAN", "starting_structure": "a measured one from the Crystallography Open Database"}, "ground_state": {"method": "r²SCAN", "program": "our DFT code", "energy_above_hull_meV_per_atom": 0, "magnetic_order": "none"}, "notes_on_the_results": {"notes": ["Aligned by the mean electrostatic potential, HSE06's valence-band top lies 0.98 eV below r²SCAN's, and its conduction-band bottom 0.27 eV above r²SCAN's, whose gap is 7.11 eV with the supercell's settings. Unless it is said below, a deep level stays put while those edges move, so its depth changes by that edge's shift.", "The formation energies and levels are from single points in our DFT code with r²SCAN, at the same k-point, on the structures that VASP relaxed: the perfect cell's and the defect's at charges of +1, 0 and −1. The elements' energies are our DFT code's too, as the chemical potentials are. The structures, the spins and the orbitals that decide which states count are VASP's. So are r²SCAN's own gap and band edges above.", "The level (+1/−1) takes more than one electron at once (negative U), and there the charge 0 lies 1.46 eV higher.", "At a charge of +1, it has 2 H at 1.16 Å, where O had 2 H at 0.97 Å, and lies 0.5 Å off the site. At a charge of −1, it has 2 H at 1.51 to 1.81 Å, where O had 2 H at 0.97 Å (of which 1 H is now 2.53 Å away), and lies 1.0 Å off the site, and 2 H atoms have moved 1.4 to 1.5 Å off their sites.", "At a charge of −1 at least one starting structure didn't settle, or rearranged the whole cell, and is left out.", "With the Fermi level at the valence-band top, the formation energy is 3.75 eV at a charge of 0. By these runs that charge is never stable.", "F₂, H₂ and O₂ are taken as no richer than at 1000 K and 1 bar, and all else is at 0 K. With the Fermi level less than 2.52 eV above the valence-band top, or less than 1.25 eV below the conduction-band bottom, its energy is below zero, so it would form until it had pushed the Fermi level back. The supercell's shape and volume were held, and the strain around this F reaches its images, so the formation energies may be too high or too low.", "Only the nearest neighbours are listed, so longer bonds may be left out. HSE06 often makes so wide a gap too narrow, by a few tenths of an eV or, in the widest, by over 2 eV, so levels may lie further from one edge or both than is given, and one just inside the true gap may be missed. The edges' error also passes into the formation energies of charged states, and of those with a shallow or localised carrier."]}, "run_times": {"this_property": ["Our DFT code, r²SCAN single point (22 atoms, 36 k-points): 26 s on 4 vCPUs (Intel Xeon).", "Our DFT code, HSE06 single point (22 atoms, 3×3×3 k-mesh): 17 s on 16 vCPUs (AMD EPYC).", "Our DFT code, r²SCAN single point with band energies (22 atoms, 64 k-points, bands at 4 k-points): 22 s on 4 vCPUs (Intel Xeon).", "Our DFT code, r²SCAN DFPT Γ-point phonons, permittivity and Born charges with their ground state (22 atoms, 36 k-points, further k-points of its own for the field's response): 30 s on 16 vCPUs (AMD EPYC).", "pydefect, finite-size charge corrections, 10 runs: 2 to 3 s each on 4 vCPUs, summing to 21 s.", "Our DFT code, r²SCAN single point, 4 runs (88 atoms, 1 k-point): from 22 s (charged cell) to 72 s (spin-polarised) on 4 vCPUs (Intel Xeon), summing to 2.8 min.", "Its runs, timed or not, include those on the perfect crystal, and any on an element, but not those behind its hull of competing phases."]}}